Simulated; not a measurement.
{"formula": "HfSbSe4", "space_group": "C2/m", "property": "Mössbauer parameters", "of": {"nucleus": "121Sb"}, "method": {"name": "r²SCAN+rVV10", "program": "dft", "known_error": "In our tests its isomer shifts missed 16 measured ones by 0.5 mm/s on average, and its quadrupole couplings missed 83 measured ones of various elements, three of them Sb's, by 10% in the median."}, "notes": ["The parameters are for atoms at rest. Velocities are for the γ ray of 37.13 keV. The coupling is eQVzz, for the ground level's tabulated quadrupole moment Q of −543 mb (Stone, IAEA, INDC(NDS)-0833, 2021).", "The isomer shift is against InSb, from the density at the nucleus by a straight line that is fitted to the measured shifts of 16 sites. In our tests that line put InSb itself at +0.47 mm/s, and not at zero. How well it ranks similar crystals hasn't been tested.", "Spin–orbit coupling is left out, which can move the gradients at and beside Hf and Sb. In our tests it moved some heavy elements' by next to nothing, and Bi's in Bi₂Se₃ by over half."], "values": {"sites": {"Sb": {"isomer_shift_mm_per_s": -3.38, "quadrupole_coupling_mm_per_s": -1.95, "Vzz_1e21_V_per_m2": 4.46, "asymmetry": 0.2, "Vzz_axis": "at 41° to its shortest bond (to Se)"}}}, "structure": {"cell": {"a": 14.077, "b": 3.78, "c": 6.751, "beta": 118.44}, "sites": [["Hf", "2a", 0, 0, 0], ["Sb", "2d", 0, 0.5, 0.5], ["Se", "4i", 0.129, 0, 0.448], ["Se", "4i", 0.3752, 0, 0.0382]], "relaxed_in": "r²SCAN+rVV10", "starting_structure": "a calculated one from the Alexandria database"}, "ground_state": {"method": "r²SCAN+rVV10", "program": "dft", "energy_above_hull_meV_per_atom": 48, "magnetic_order": "none"}, "notes_on_the_results": {"notes": ["By Löwdin's projections, Sb's valence shell holds 1.73 s and 2.49 p electrons, of which the p orbital along the axis of Vzz holds 0.81 electrons, and the two across it 0.84 each on average. These counts move charge from anions to cations, so they compare only between sites with like neighbours, and to about 0.03 electron. In our tests an imbalance of under 0.2 electron followed the gradient poorly. In a few test crystals an s electron was worth about −19 mm/s of shift, and a p electron +1."]}, "run_times": {"this_property": ["r²SCAN+rVV10 single point with electric field gradients, 2 runs (6 atoms): 14 s (1,296 k-points) and 49 s (2,916 k-points) on 16 vCPUs.", "r²SCAN+rVV10 single point (6 atoms, 648 k-points): 11 s on 16 vCPUs (AMD EPYC).", "Together these used 20 vCPU-minutes."]}}